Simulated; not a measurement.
{"formula": "Na2NpO2Cl4", "space_group": "C2/m", "property": "refractive index and optical absorption", "method": {"name": "r²SCAN by independent particles, moved to HSE06's gap, without excitons, local fields, phonons or spin–orbit coupling", "program": "dft", "known_error": "We have no test on magnets, and in our tests on 54 other crystals with direct gaps over 1.2 eV, it missed the refractive index measured below the gap by 3% on average."}, "notes": ["Spin–orbit coupling, which is left out, splits a partly filled f shell, and may change the gap and this spectrum markedly.", "The onsets share the error of HSE06's gap. We have no test on such magnets, and in our tests on four magnetic dioxides of actinides HSE06 missed the measured gap by 0.3 eV on average.", "Coordinates of k are in the reciprocal axes of the conventional cell.", "The remaining notes are on the crystal's structure and ground state.", "A partly filled 5f shell has several states in r²SCAN, and a calculation can end in one that is up to 0.1 eV per atom above the lowest, with another gap and another ranking of the magnetic orders.", "The ground state's moments on neptunium are the spins alone, without the orbital moments that spin–orbit coupling brings. The real moments on neptunium, and their order, may be quite different, or they may vanish.", "r²SCAN puts the filled 5f levels of neptunium too high and the empty ones too low, so the real gap may be much wider than r²SCAN's, as it was by 1.5 to 2 eV in our tests of three dioxides.", "With spin–orbit coupling a gap in r²SCAN is usually too narrow, so it needn't be nearer the real one than the gap without.", "r²SCAN can choose the wrong magnetic order, or give one to a crystal that really has none."], "caution": "Some of these results are doubtful; see the notes after them.", "values": {"refractive_index_at_long_wavelengths": 1.7, "electronic_permittivity": 2.89, "refractive_index_at_589_nm": 1.73, "refractive_index_at_589_nm_by_polarisation": {"nearly perpendicular to the ab plane": 1.7, "at 6° from a": 1.73, "along b": 1.75}, "birefringence_at_long_wavelengths": 0.04, "birefringence_at_589_nm": 0.051, "abbe_number": 32, "onset_of_direct_absorption_at_1_per_μm_eV": 4.36, "onset_above_band_gap_eV": 0.96, "onset_of_direct_absorption_at_10_per_μm_eV": 4.94, "direct_absorption_at_589_nm_per_μm": 0, "efficiency_of_an_ideal_solar_cell_0.5_μm_thick_by_direct_absorption_percent": 0.0}, "structure": {"cell": {"a": 11.926, "b": 7.256, "c": 4.81, "beta": 93.69}, "sites": [["Na", "4i", 0.317, 0, 0.2633], ["Np", "2a", 0, 0, 0], ["O", "4i", 0.0901, 0, 0.7288], ["Cl", "8j", 0.1324, 0.2667, 0.2254]], "relaxed_in": "r²SCAN", "starting_structure": "a calculated one from the Alexandria database"}, "ground_state": {"method": "r²SCAN", "program": "dft", "energy_above_hull_meV_per_atom": 35, "magnetic_order": "ferromagnetic", "kind_of_order_is_decided_in_this_method": false}, "notes_on_the_results": {"notes": ["Every transition is moved up by 2.21 eV, which makes the least direct gap 3.42 eV, as in HSE06. The band gap in HSE06 is 3.40 eV, and without phonons nothing is absorbed between the two.", "The transition across r²SCAN's least direct gap, at the zone-boundary point k = (0.5, 0.5, 0), is forbidden or nearly so: its Kane energy 2|p|²/m is under 0.01 eV. No transition at that point up to 3.0 eV higher has a mean Kane energy of 1 eV.", "Direct absorption that is under 1 per μm, but can still matter in a thick piece, begins at the least direct gap of 3.42 eV.", "Some polarisation reaches 1 per μm at 4.33 eV, and at 5.11 eV all of them do, a spread of 0.78 eV. The first polarisation lies along b and the last at 25° from c, 90° apart.", "Up to 10 eV, the mean ε₂, smoothed by 0.1 eV, has peaks of 2.3 at 5.1 eV and 0.98 at 7.5 eV.", "The shift exceeds the gap that it corrects, so the strength of the absorption near the edge is uncertain. Where that absorption is strong, the index is uncertain too, even at long wavelengths. In a magnet one shift for all transitions is crude, and those within an ion's own shell, which colour many such crystals, are missing. With Np, spin–orbit coupling could lower the edge by anything from almost nothing to about 1.2 eV, and no value from this spectrum is corrected for that. If p, d or f levels of Np form a band edge, spin–orbit coupling mixes them, which can brighten a weak or forbidden transition, though not one that parity forbids, and can shrink the spread between polarisations. r²SCAN misplaces the f levels of Np, so the transitions from or to them are unreliable.", "The remaining notes are on the crystal's structure and ground state.", "The magnetic order is undecided, since the lowest states are too close to rank with confidence.", "The gap depends on the order: in r²SCAN and on the same k-points, another state, with opposed spins and no net moment, has a gap that is 0.08 eV wider."]}, "run_times": {"this_property": ["HSE06 single point with band energies, 2 runs (9 atoms, 36 k-points, bands at 4 k-points, spin-polarised): 1.8 to 2.2 min each on 16 vCPUs (Intel Xeon).", "PBEsol+U single point, 2 runs (9 atoms, 12 k-points, spin-polarised): 7 to 9 s each on 4 vCPUs (Intel Xeon).", "PBEsol+U search for the lowest filling of the orbitals (9 atoms, 12 k-points, spin-polarised, light settings): 35 s on 4 vCPUs (Intel Xeon).", "r²SCAN single point with independent-particle optics, 2 runs (9 atoms, 256 k-points, spin-polarised): 47 s (1 k-point for the optics, 26 empty bands) and 4.0 min (52 empty bands, k·p interpolation between the k-points) on 16 vCPUs (Intel Xeon).", "Together these used 2.4 vCPU-hours."]}}